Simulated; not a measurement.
{"property": "adsorption energy", "adsorbate": "C6H6", "adsorbate_name": "benzene", "adsorbate_formula": "C6H6", "surface": "bare β-Mo₂N(001)", "series": ["Adsorption of substituted benzenes on bare β-Mo₂N(001), changing the substituent", "Adsorption of aromatic rings on bare β-Mo₂N(001), changing the ring", "Adsorption of C6H6 on the bare (100) faces of cubic nitrides and carbides, changing the compound"], "definition": "The energy of the slab with one adsorbate, less those of the relaxed clean slab and the free adsorbate, so that a negative one means binding. It has no zero-point, thermal or spin–orbit term.", "method": "Plane-wave PAW DFT, with a dipole correction and Gaussian smearing of 0.2 eV, extrapolated to none. r²SCAN+rVV10 relaxed the slabs at a cutoff of 570 eV with a shifted 2×2 mesh, and their energies are single points with a Γ-centred 3×3 mesh. rev-vdW-DF2 and vdW-DF2 each relaxed the lowest structure and its references again, with no search of its own (so a looser form may be lower in it) and with the slab scaled to its own lattice, at 510 eV (570 for vdW-DF2). The free adsorbate is in a box, at Γ with 0.01 eV of smearing, relaxed from a conformer that the learned potential OrbMol chose. The DFT code's cutoffs are the middle of a smooth edge, and its single points have its search for lower electronic states. The slab's runs have no spin, though r²SCAN+rVV10 would lower the clean one's free energy at this smearing by 0.04 eV by making it magnetic, which is probably an artefact.", "slab": "The slab was cut from the bulk crystal, with 4 atomic layers. The lowest 2 are held at the bulk's places. The best arrangements from annealing with the learned potential PET-MAD-S were at most 0.01 eV lower in DFT. Its cell has 64 Mo and 32 N, and one adsorbate on one side, which is 0.69 per nm².", "search": "The learned potential PET-MAD with D3 and another learned potential proposed poses from 240 starts and 64 further moves. DFT took a few steps in 7 trials, and went on to relax 2. The search was for the whole molecule, and didn't look for its reactions, whose products may lie much lower. Starts were put in contact, so a barrier may lie between the gas and a structure here.", "known_errors": "Against 5 measured energies of small molecules on RuO₂, IrO₂ and TiN, r²SCAN+rVV10 failed our check. It missed them by 0.47 eV on average (41% of their mean), mostly binding too strongly. The other methods' errors in the energies were 31% in rev-vdW-DF2, 17% in vdW-DF2 and 36% in RPBE. Against the RPA on its own structures, on Cu, Ru, Mo and TiN, r²SCAN+rVV10 bound molecules more strongly by 0.42 eV on average (44%, in 38 cases), and atoms and radicals by 0.45 eV (12%, in 17). rev-vdW-DF2 did so by 21% and 13%. In 70 random cases, two searches that were at least as thorough as this one differed by over 0.05 eV in five (by up to 1.2 eV, or about 50%), and in a sixth only one of them found a minimum with the molecule whole. So a lower structure is missed in a few per cent or more. In 25 cases, 1.3 to 2 times the area moved the energy by 0.02 eV on average (1%), and 0.19 at most. On ten metallic faces two more held layers moved CO's and O's energies by 0.06 eV on average (2%), and by 0.13 at most.", "notes": ["The energies here count from a higher, metastable form."], "adsorption_energy_eV": {"r²SCAN+rVV10": -2.72, "rev-vdW-DF2": -2.4, "vdW-DF2": -1.13}, "agreement": "The 3 functionals agree on the sign. They span 1.59 eV, or 58% of r²SCAN+rVV10's value.", "log10_of_the_desorption_rate_per_s": {"about": "Only an estimate, which takes the binding energy for the barrier. Its prefactor of 1e16 per second is assumed, and could be off by two or three powers of ten. Each 0.1 eV of error in the energy is about another, and r²SCAN+rVV10 mostly binds too strongly, so the true rate is probably higher, and may lie outside the range. A reaction may come first.", "150 °C": {"r²SCAN+rVV10": -16, "range_over_the_functionals": [-16, 3]}, "300 °C": {"r²SCAN+rVV10": -8, "range_over_the_functionals": [-8, 6]}}, "in_r²SCAN+rVV10": {"geometry": {"about": "A bond here is a distance within 0.4 Å of the sum of two covalent radii, or 0.3 Å with H.", "binding": "6 of its C are each bonded to 1 Mo of the surface.", "bonds_to_the_surface": {"adsorbate C (which had bonds to 2 C and 1 H) to surface Mo (which had 2 N among its neighbours)": {"ang": [2.23, 2.23], "bond_index_ICOBI": [0.55, 0.55]}, "adsorbate C (which had bonds to 2 C and 1 H) to surface Mo (which had 3 N among its neighbours)": {"ang": [2.46, 2.47, 2.47, 2.47], "bond_index_ICOBI": [0.29, 0.29, 0.29, 0.29]}}, "height_of_its_lowest_C_over_the_outermost_Mo_and_N_ang": 1.95, "its_most_changed_bonds_free_and_adsorbed_ang": {"C–C": [[1.39, 1.473], [1.39, 1.473], [1.39, 1.472], [1.39, 1.472]]}, "largest_move_in_the_slab_but_for_H_ang": {"N": 0.47}, "shortest_distance_to_its_periodic_images_ang": 7.4}, "parts_of_the_energy_eV": {"straining_the_slab": 0.67, "straining_the_adsorbate": 1.65, "joining_the_two_in_those_shapes": -5.04}, "rVV10's_term_within_the_whole_eV": -0.65, "bader_charges_e": {"net_on_the_adsorbate's_atoms": -0.95, "at_its_closest_bonds_before_and_after": {"surface Mo (which had 2 N among its neighbours)": [0.62, 0.91], "adsorbate C (which had bonds to 2 C and 1 H)": [-0.01, -0.19], "surface Mo (which had 3 N among its neighbours)": [0.94, 1.06]}}, "dipole_of_the_free_adsorbate_debye": 0.0, "work_function_clean_and_covered_eV": [3.79, 3.63], "d_band_centre_of_the_clean_site_from_the_fermi_level_eV": {"Mo": -0.34}, "structure": {"about": "In Å, from the slab's nearest atom, with z along the outward normal.", "cell_ang": [[12.014, 0.0, 0.0], [0.0, 12.014, 0.0], [0.0, 0.0, 27.0]], "adsorbate": ["C 0.42 -0.42 2.15", "C 1.85 -0.09 2.28", "C 2.84 -1.08 2.28", "C 2.51 -2.51 2.15", "C 1.08 -2.84 2.28", "C 0.09 -1.85 2.28", "H -0.25 0.25 2.68", "H 2.10 0.89 2.67", "H 3.83 -0.83 2.67", "H 3.18 -3.18 2.68", "H 0.83 -3.83 2.67", "H -0.90 -2.10 2.67"], "nearest_atoms_of_the_slab": ["Mo 0.00 0.00 0.00", "Mo 2.93 -2.93 0.00", "Mo 3.02 0.09 0.12", "Mo -0.09 -3.02 0.12", "N 1.46 -1.47 -0.10", "N -1.56 1.56 0.37", "N 4.49 -4.49 0.37", "N 4.50 1.57 0.42", "N -1.58 -4.50 0.42", "Mo 2.96 3.06 -0.03", "Mo 5.99 0.03 -0.03", "Mo -0.04 -5.99 -0.03", "Mo -3.06 -2.97 -0.03", "Mo -0.05 3.04 0.06", "Mo 2.98 -5.97 0.06", "Mo -3.04 0.05 0.06", "Mo 5.97 -2.98 0.06"]}}, "as_the_other_functionals_relaxed_it": {"rev-vdW-DF2": {"lattice_longer_by_percent": 0.3, "bond_from_its_C_to_Mo_ang": 2.25}, "vdW-DF2": {"lattice_longer_by_percent": 2.9, "bond_from_its_C_to_Mo_ang": 2.34}}, "orbital_levels_from_the_vacuum_eV": {"about": "An empty level within 1.2 eV of the vacuum is left out.", "r²SCAN+rVV10": {"free_adsorbate": {"highest_filled": -6.51}}}, "runs_below": "They are those on the slab with its adsorbate, and any that ran out of memory. The references' had like inputs, and are left out with their warnings. The first steps were stopped after six on purpose, which the DFT code can call a failure.", "run_times": ["relaxations with a learned potential, and not DFT (108 atoms): 25 s on one shared H100.", "search for poses with the learned potential PET-MAD-S 1.6.0 and D3 (108 atoms): 1,226 s on 16 vCPUs (AMD EPYC).", "r²SCAN+rVV10 first steps from several poses in the DFT code, 2 runs (108 atoms): 2,116 to 3,103 s each on 8 vCPUs (Intel Xeon).", "r²SCAN+rVV10 relaxation, 2 runs (108 atoms): 161 to 913 s each on 8 vCPUs (AMD EPYC, Intel Xeon).", "r²SCAN+rVV10 single point (108 atoms): 1,611 s on 16 vCPUs (Intel Xeon).", "rev-vdW-DF2 relaxation (108 atoms): 907 s on 8 vCPUs (Intel Xeon).", "rev-vdW-DF2 single point (108 atoms): 110 s on 16 vCPUs (AMD EPYC).", "vdW-DF2 relaxation (108 atoms): 1,475 s on 8 vCPUs (Intel Xeon).", "vdW-DF2 single point (108 atoms): 365 s on 16 vCPUs (Intel Xeon)."]}